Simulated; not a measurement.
{"material": "amorphous Ta₀.₈Nb₀.₂O₂.₅ on GaN", "family": "amorphous insulators on GaN and silicon carbide", "design": {"channel": "GaN", "host": "Ta", "guest": "Nb", "share": 0.2, "nitrogen": 0}, "what": "one periodic stack of amorphous Ta₀.₈Nb₀.₂O₂.₅ and GaN(0001), with two interfaces", "formula": "Ga120Nb6Ta24H18N120O84", "method": "Quenched from the melt with the learned potential PET-MAD, and partly relaxed in r²SCAN with the channel's inner planes held. The barriers use this stack's line-up, HSE06 edges for the channel, and dielectric-dependent PBE0 edges for the vibrating glass. The channel is two mirrored halves, whose backs are capped with hydrogen and face each other across a gap.", "check_against_measurements": {"summary": "Barriers for holes were compared with 18 photoemission values from three groups, mostly of simple oxides on GaN. A change of insulator within one group's values was 0.63 eV off, against 1.03 eV for predicting no change, but among the metal oxides alone it was hardly better than predicting no change. Barriers for electrons failed the same check (1.6 eV off, no better than no change), and oxynitrides, the interface's own dipole and the other properties are unchecked.", "properties": {"barrier for holes": {"bar": "missed, with an error in a change of 0.63 eV, where 0.5 was allowed and predicting no change gives 1.03", "least_change_taken_as_resolved": "0.65 eV"}}, "failed": {"barrier for electrons": "an error in a change of 1.63 eV, against a bar of 0.50 and 1.60 for predicting no change"}}, "known_limit": "Against 12 measured cases on GaN and SiC, ten of this method's conduction edges were within about 0.8 eV, as often high as low. MgO's was about 3 eV too low, and that of an oxide of Al and Ti 1.5 eV too high. So a change in the barrier for electrons between insulators was no better than predicting none.", "caveats": ["By our own rule, a cell is partly crystallised if its cations' strongest Bragg peak is over half a perfect crystal's. Glassy ones have 0.15 to 0.4 of it, and some lie between.", "The hybrid's gaps of these glasses can miss those of real films by about 2 eV either way. Silica's is 9.9 eV against a measured 8.9 (Afanas'ev and Stesmans, 2000), and MgO's barriers on GaN are 2.3 eV for holes and 0.1 for electrons, against a measured 1.2 and 2.8 (Supardan and colleagues, 2019)."], "against_photoemission": "This very pair wasn't compared. In the check's Ta₂O₅ on GaN, the insulator's conduction edge over the channel's valence edge is 0.78 eV above one group's measured value, and the barrier for holes is 0.44 eV above one group's measured value. This design may miss by another amount.", "quench_ps": 13.8, "partly_crystallised": false, "strongest_bragg_peak_of_the_cations": 0.299, "barriers_ev": {"electrons": 1.492, "holes": 0.892}, "r2scan_gap_at_one_k_point_ev": 2.359, "largest_force_left_ev_angstrom": 0.106, "structure_from_learned_potential": {"lattice_angstrom": [[9.567, 5.524, 0.0], [-9.567, 5.524, 0.0], [0.0, 0.0, 46.525]], "sites_fractional": [["Ga", 0.9981, 0.5054, 0.6028], ["Ga", 0.1666, 0.838, 0.6028], ["Ga", 0.9966, 0.0015, 0.6041], ["Ga", 0.1636, 0.3373, 0.6027], ["Ga", 0.3327, 0.6778, 0.6021], ["Ga", 0.3326, 0.1723, 0.6076], ["Ga", 0.497, 0.5054, 0.6033], ["Ga", 0.6631, 0.8367, 0.605], ["Ga", 0.5032, 0.0079, 0.6003], ["Ga", 0.6673, 0.3408, 0.6006], ["Ga", 0.8363, 0.6737, 0.6], ["Ga", 0.8337, 0.175, 0.6033], ["N", 0.1627, 0.6707, 0.5888], ["N", 0.3334, 0.0073, 0.5905], ["N", 0.1658, 0.1695, 0.5911], ["N", 0.33, 0.5067, 0.5899], ["N", 0.5027, 0.8397, 0.5882], ["N", 0.4955, 0.3369, 0.5903], ["N", 0.666, 0.6719, 0.5897], ["N", 0.8304, 0.0044, 0.591], ["N", 0.6692, 0.1746, 0.5878], ["N", 0.8344, 0.5057, 0.5878], ["N", 0.0025, 0.841, 0.588], ["N", 0.9989, 0.3391, 0.5887], ["Ga", 0.1657, 0.667, 0.5471], ["Ga", 0.333, 0.0015, 0.5478], ["Ga", 0.1669, 0.1665, 0.5483], ["Ga", 0.3326, 0.5008, 0.5475], ["Ga", 0.501, 0.8339, 0.5468], ["Ga", 0.4984, 0.3331, 0.5478], ["Ga", 0.6662, 0.6676, 0.5475], ["Ga", 0.8327, 0.0003, 0.5481], ["Ga", 0.6678, 0.1677, 0.5465], ["Ga", 0.8341, 0.5005, 0.5464], ["Ga", 0.0009, 0.8348, 0.5468], ["Ga", 0.9996, 0.334, 0.5472], ["N", 0.0, 0.5, 0.5335], ["N", 0.1667, 0.8333, 0.5335], ["N", 0.0, 0.0, 0.5335], ["N", 0.1667, 0.3333, 0.5335], ["N", 0.3333, 0.6667, 0.5335], ["N", 0.3333, 0.1667, 0.5335], ["N", 0.5, 0.5, 0.5335], ["N", 0.6667, 0.8333, 0.5335], ["N", 0.5, 0.0, 0.5335], ["N", 0.6667, 0.3333, 0.5335], ["N", 0.8333, 0.6667, 0.5335], ["N", 0.8333, 0.1667, 0.5335], ["Ga", 0.0, 0.5, 0.4914], ["Ga", 0.1667, 0.8333, 0.4914], ["Ga", 0.0, 0.0, 0.4914], ["Ga", 0.1667, 0.3333, 0.4914], ["Ga", 0.3333, 0.6667, 0.4914], ["Ga", 0.3333, 0.1667, 0.4914], ["Ga", 0.5, 0.5, 0.4914], ["Ga", 0.6667, 0.8333, 0.4914], ["Ga", 0.5, 0.0, 0.4914], ["Ga", 0.6667, 0.3333, 0.4914], ["Ga", 0.8333, 0.6667, 0.4914], ["Ga", 0.8333, 0.1667, 0.4914], ["N", 0.1667, 0.6667, 0.4777], ["N", 0.3333, 1.0, 0.4777], ["N", 0.1667, 0.1667, 0.4777], ["N", 0.3333, 0.5, 0.4777], ["N", 0.5, 0.8333, 0.4777], ["N", 0.5, 0.3333, 0.4777], ["N", 0.6667, 0.6667, 0.4777], ["N", 0.8333, 1.0, 0.4777], ["N", 0.6667, 0.1667, 0.4777], ["N", 0.8333, 0.5, 0.4777], ["N", 0.0, 0.8333, 0.4777], ["N", 1.0, 0.3333, 0.4777], ["Ga", 0.1667, 0.6667, 0.4356], ["Ga", 0.3333, 1.0, 0.4356], ["Ga", 0.1667, 0.1667, 0.4356], ["Ga", 0.3333, 0.5, 0.4356], ["Ga", 0.5, 0.8333, 0.4356], ["Ga", 0.5, 0.3333, 0.4356], ["Ga", 0.6667, 0.6667, 0.4356], ["Ga", 0.8333, 1.0, 0.4356], ["Ga", 0.6667, 0.1667, 0.4356], ["Ga", 0.8333, 0.5, 0.4356], ["Ga", 0.0, 0.8333, 0.4356], ["Ga", 1.0, 0.3333, 0.4356], ["N", 0.0, 0.5, 0.4218], ["N", 0.1667, 0.8333, 0.4218], ["N", 0.0, 0.0, 0.4218], ["N", 0.1667, 0.3333, 0.4218], ["N", 0.3333, 0.6667, 0.4218], ["N", 0.3333, 0.1667, 0.4218], ["N", 0.5, 0.5, 0.4218], ["N", 0.6667, 0.8333, 0.4218], ["N", 0.5, 0.0, 0.4218], ["N", 0.6667, 0.3333, 0.4218], ["N", 0.8333, 0.6667, 0.4218], ["N", 0.8333, 0.1667, 0.4218], ["Ga", 0.0, 0.5, 0.3798], ["Ga", 0.1667, 0.8333, 0.3798], ["Ga", 0.0, 0.0, 0.3798], ["Ga", 0.1667, 0.3333, 0.3798], ["Ga", 0.3333, 0.6667, 0.3798], ["Ga", 0.3333, 0.1667, 0.3798], ["Ga", 0.5, 0.5, 0.3798], ["Ga", 0.6667, 0.8333, 0.3798], ["Ga", 0.5, 0.0, 0.3798], ["Ga", 0.6667, 0.3333, 0.3798], ["Ga", 0.8333, 0.6667, 0.3798], ["Ga", 0.8333, 0.1667, 0.3798], ["N", 0.1667, 0.6667, 0.366], ["N", 0.3333, 1.0, 0.366], ["N", 0.1667, 0.1667, 0.366], ["N", 0.3333, 0.5, 0.366], ["N", 0.5, 0.8333, 0.366], ["N", 0.5, 0.3333, 0.366], ["N", 0.6667, 0.6667, 0.366], ["N", 0.8333, 1.0, 0.366], ["N", 0.6667, 0.1667, 0.366], ["N", 0.8333, 0.5, 0.366], ["N", 0.0, 0.8333, 0.366], ["N", 1.0, 0.3333, 0.366], ["H", 0.3333, 1.0, 0.3441], ["H", 0.1667, 0.1667, 0.3441], ["H", 0.3333, 0.5, 0.3441], ["H", 0.5, 0.8333, 0.3441], ["H", 0.6667, 0.6667, 0.3441], ["H", 0.6667, 0.1667, 0.3441], ["H", 0.8333, 0.5, 0.3441], ["H", 0.0, 0.8333, 0.3441], ["H", 1.0, 0.3333, 0.3441], ["Ga", 0.9992, 0.5002, 0.0016], ["Ga", 0.1656, 0.8333, 0.0012], ["Ga", 0.9997, 0.0001, 0.0019], ["Ga", 0.1661, 0.3339, 0.0014], ["Ga", 0.3318, 0.6618, 0.0004], ["Ga", 0.3344, 0.1632, 0.9995], ["Ga", 0.4958, 0.4932, 0.9993], ["Ga", 0.6647, 0.8314, 0.0004], ["Ga", 0.4946, 0.9922, 0.9999], ["Ga", 0.6639, 0.3323, 0.0002], ["Ga", 0.8358, 0.6662, 0.9996], ["Ga", 0.8335, 0.1659, 0.0001], ["N", 0.1673, 0.6669, 0.0137], ["N", 0.3331, 0.9982, 0.0145], ["N", 0.1686, 0.167, 0.0133], ["N", 0.3337, 0.498, 0.0146], ["N", 0.4979, 0.8294, 0.0145], ["N", 0.4973, 0.3299, 0.0144], ["N", 0.6652, 0.6627, 0.0121], ["N", 0.8313, 0.9984, 0.0137], ["N", 0.6631, 0.1625, 0.0123], ["N", 0.8312, 0.4986, 0.0138], ["N", 0.999, 0.8328, 0.0149], ["N", 0.9987, 0.3325, 0.0149], ["Ga", 0.1673, 0.667, 0.0559], ["Ga", 0.3337, 0.0002, 0.056], ["Ga", 0.1678, 0.1671, 0.0557], ["Ga", 0.3339, 0.5, 0.056], ["Ga", 0.4996, 0.8329, 0.056], ["Ga", 0.4994, 0.3329, 0.0558], ["Ga", 0.6664, 0.6657, 0.0551], ["Ga", 0.8328, 0.9999, 0.0559], ["Ga", 0.666, 0.166, 0.0552], ["Ga", 0.8329, 0.4999, 0.0558], ["Ga", 0.9999, 0.833, 0.0562], ["Ga", 1.0, 0.3332, 0.0562], ["N", 0.0, 0.5, 0.0696], ["N", 0.1667, 0.8333, 0.0696], ["N", 0.0, 0.0, 0.0696], ["N", 0.1667, 0.3333, 0.0696], ["N", 0.3333, 0.6667, 0.0696], ["N", 0.3333, 0.1667, 0.0696], ["N", 0.5, 0.5, 0.0696], ["N", 0.6667, 0.8333, 0.0696], ["N", 0.5, 0.0, 0.0696], ["N", 0.6667, 0.3333, 0.0696], ["N", 0.8333, 0.6667, 0.0696], ["N", 0.8333, 0.1667, 0.0696], ["Ga", 0.0, 0.5, 0.1116], ["Ga", 0.1667, 0.8333, 0.1116], ["Ga", 0.0, 0.0, 0.1116], ["Ga", 0.1667, 0.3333, 0.1116], ["Ga", 0.3333, 0.6667, 0.1116], ["Ga", 0.3333, 0.1667, 0.1116], ["Ga", 0.5, 0.5, 0.1116], ["Ga", 0.6667, 0.8333, 0.1116], ["Ga", 0.5, 0.0, 0.1116], ["Ga", 0.6667, 0.3333, 0.1116], ["Ga", 0.8333, 0.6667, 0.1116], ["Ga", 0.8333, 0.1667, 0.1116], ["N", 0.1667, 0.6667, 0.1254], ["N", 0.3333, 1.0, 0.1254], ["N", 0.1667, 0.1667, 0.1254], ["N", 0.3333, 0.5, 0.1254], ["N", 0.5, 0.8333, 0.1254], ["N", 0.5, 0.3333, 0.1254], ["N", 0.6667, 0.6667, 0.1254], ["N", 0.8333, 1.0, 0.1254], ["N", 0.6667, 0.1667, 0.1254], ["N", 0.8333, 0.5, 0.1254], ["N", 0.0, 0.8333, 0.1254], ["N", 1.0, 0.3333, 0.1254], ["Ga", 0.1667, 0.6667, 0.1675], ["Ga", 0.3333, 1.0, 0.1675], ["Ga", 0.1667, 0.1667, 0.1675], ["Ga", 0.3333, 0.5, 0.1675], ["Ga", 0.5, 0.8333, 0.1675], ["Ga", 0.5, 0.3333, 0.1675], ["Ga", 0.6667, 0.6667, 0.1675], ["Ga", 0.8333, 1.0, 0.1675], ["Ga", 0.6667, 0.1667, 0.1675], ["Ga", 0.8333, 0.5, 0.1675], ["Ga", 0.0, 0.8333, 0.1675], ["Ga", 1.0, 0.3333, 0.1675], ["N", 0.0, 0.5, 0.1812], ["N", 0.1667, 0.8333, 0.1812], ["N", 0.0, 0.0, 0.1812], ["N", 0.1667, 0.3333, 0.1812], ["N", 0.3333, 0.6667, 0.1812], ["N", 0.3333, 0.1667, 0.1812], ["N", 0.5, 0.5, 0.1812], ["N", 0.6667, 0.8333, 0.1812], ["N", 0.5, 0.0, 0.1812], ["N", 0.6667, 0.3333, 0.1812], ["N", 0.8333, 0.6667, 0.1812], ["N", 0.8333, 0.1667, 0.1812], ["Ga", 0.0, 0.5, 0.2233], ["Ga", 0.1667, 0.8333, 0.2233], ["Ga", 0.0, 0.0, 0.2233], ["Ga", 0.1667, 0.3333, 0.2233], ["Ga", 0.3333, 0.6667, 0.2233], ["Ga", 0.3333, 0.1667, 0.2233], ["Ga", 0.5, 0.5, 0.2233], ["Ga", 0.6667, 0.8333, 0.2233], ["Ga", 0.5, 0.0, 0.2233], ["Ga", 0.6667, 0.3333, 0.2233], ["Ga", 0.8333, 0.6667, 0.2233], ["Ga", 0.8333, 0.1667, 0.2233], ["N", 0.1667, 0.6667, 0.2371], ["N", 0.3333, 1.0, 0.2371], ["N", 0.1667, 0.1667, 0.2371], ["N", 0.3333, 0.5, 0.2371], ["N", 0.5, 0.8333, 0.2371], ["N", 0.5, 0.3333, 0.2371], ["N", 0.6667, 0.6667, 0.2371], ["N", 0.8333, 1.0, 0.2371], ["N", 0.6667, 0.1667, 0.2371], ["N", 0.8333, 0.5, 0.2371], ["N", 0.0, 0.8333, 0.2371], ["N", 1.0, 0.3333, 0.2371], ["H", 0.3333, 1.0, 0.259], ["H", 0.1667, 0.1667, 0.259], ["H", 0.3333, 0.5, 0.259], ["H", 0.5, 0.8333, 0.259], ["H", 0.6667, 0.6667, 0.259], ["H", 0.6667, 0.1667, 0.259], ["H", 0.8333, 0.5, 0.259], ["H", 0.0, 0.8333, 0.259], ["H", 1.0, 0.3333, 0.259], ["O", 0.1116, 0.3551, 0.7413], ["Ta", 0.0771, 0.1172, 0.8353], ["Ta", 0.8392, 0.9317, 0.7736], ["O", 0.1614, 0.3554, 0.9618], ["O", 0.0342, 0.4536, 0.852], ["O", 0.7509, 0.5585, 0.7376], ["Ta", 0.3216, 0.9823, 0.9339], ["O", 0.5192, 0.5831, 0.7138], ["O", 0.4824, 0.5278, 0.642], ["O", 0.3071, 0.634, 0.746], ["O", 0.1647, 0.8587, 0.9618], ["O", 0.7173, 0.7928, 0.8046], ["O", 0.1555, 0.9382, 0.9137], ["Nb", 0.456, 0.8637, 0.6664], ["O", 0.8549, 0.8367, 0.9119], ["O", 0.6554, 0.7486, 0.8617], ["O", 0.9328, 0.4477, 0.7443], ["O", 0.8605, 0.192, 0.9611], ["Ta", 0.9366, 0.6157, 0.7521], ["O", 0.3676, 0.8566, 0.9108], ["O", 0.4413, 0.7566, 0.7988], ["Ta", 0.7058, 0.7008, 0.7284], ["O", 0.186, 0.2899, 0.8095], ["Nb", 0.5147, 0.3196, 0.9327], ["O", 0.6396, 0.8362, 0.9611], ["O", 0.8926, 0.8131, 0.752], ["O", 0.8257, 0.3701, 0.6852], ["O", 0.3842, 0.1278, 0.7266], ["O", 0.1324, 0.7449, 0.7528], ["Ta", 0.6862, 0.3679, 0.8653], ["O", 0.151, 0.011, 0.6905], ["O", 0.6628, 0.8124, 0.7507], ["Ta", 0.4763, 0.8891, 0.8722], ["O", 0.9899, 0.0171, 0.7999], ["O", 0.3457, 0.6443, 0.9609], ["O", 0.3998, 0.7231, 0.8549], ["O", 0.5284, 0.2072, 0.6844], ["O", 0.8986, 0.3493, 0.9073], ["O", 0.1476, 0.6133, 0.8008], ["Nb", 0.504, 0.0558, 0.7232], ["O", 0.9944, 0.5057, 0.6436], ["O", 0.151, 0.8545, 0.6425], ["Nb", 0.0267, 0.8621, 0.6665], ["O", 0.5214, 0.2839, 0.8473], ["O", 0.8381, 0.2085, 0.6431], ["O", 0.3658, 0.914, 0.6927], ["O", 0.4512, 0.94, 0.9606], ["O", 0.903, 0.5981, 0.7906], ["O", 0.1296, 0.3335, 0.6418], ["Ta", 0.3173, 0.4605, 0.9322], ["O", 0.4007, 0.2264, 0.7938], ["O", 0.1722, 0.485, 0.6915], ["Ta", 0.7397, 0.1347, 0.8199], ["Ta", 0.3625, 0.3703, 0.795], ["O", 0.8279, 0.5151, 0.8439], ["O", 0.9406, 0.9563, 0.8573], ["O", 0.7385, 0.0255, 0.7913], ["O", 0.6986, 0.1808, 0.7361], ["O", 0.4393, 0.9225, 0.7509], ["O", 0.0021, 0.4987, 0.962], ["O", 0.4458, 0.7082, 0.6852], ["O", 0.5755, 0.1353, 0.8107], ["O", 0.3636, 0.341, 0.9138], ["Ta", 0.8196, 0.53, 0.6673], ["O", 0.6247, 0.8157, 0.6448], ["O", 0.4785, 0.5275, 0.8186], ["O", 0.8688, 0.1014, 0.893], ["Ta", 0.3322, 0.1803, 0.6881], ["Ta", 0.677, 0.1974, 0.6653], ["O", 0.3351, 0.7565, 0.6376], ["O", 0.3064, 0.3225, 0.701], ["Nb", 0.555, 0.722, 0.825], ["Ta", 0.0251, 0.3734, 0.6663], ["O", 0.4412, 0.6333, 0.915], ["O", 0.3303, 0.1858, 0.6473], ["Ta", 0.7921, 0.9088, 0.8824], ["O", 0.4577, 0.448, 0.9603], ["O", 0.6607, 0.5261, 0.6786], ["Ta", 0.2818, 0.4757, 0.7249], ["O", 0.6274, 0.0345, 0.6894], ["O", 0.5423, 0.0405, 0.6394], ["O", 0.3684, 0.4279, 0.7582], ["O", 0.8984, 0.0964, 0.7496], ["O", 0.6486, 0.4149, 0.9031], ["O", 0.2261, 0.0839, 0.8377], ["O", 0.9196, 0.1745, 0.8379], ["Ta", 0.4925, 0.8029, 0.9373], ["O", 0.7529, 0.2433, 0.8607], ["O", 0.4041, 0.994, 0.8566], ["Ta", 0.3855, 0.079, 0.8207], ["Ta", 0.9787, 0.2854, 0.8747], ["O", 0.3554, 0.1444, 0.96], ["Ta", 0.5779, 0.6559, 0.6709], ["Ta", 0.9687, 0.5031, 0.8185], ["O", 0.6422, 0.3452, 0.9614], ["Ta", 0.9878, 0.3513, 0.9411], ["O", 0.9393, 0.2315, 0.6969], ["O", 0.3024, 0.9171, 0.7993], ["O", 0.642, 0.9675, 0.8475], ["O", 0.6118, 0.8986, 0.9036], ["O", 0.8622, 0.6737, 0.6391], ["O", 0.8777, 0.6969, 0.9609], ["Nb", 0.2933, 0.7565, 0.7747], ["O", 0.1426, 0.4014, 0.9113], ["O", 0.9676, 0.9581, 0.6431], ["O", 0.1263, 0.2483, 0.8675], ["O", 0.9541, 0.6834, 0.6905], ["Ta", 0.9011, 0.2549, 0.7345], ["O", 0.6926, 0.3554, 0.6398], ["O", 0.0033, 0.9973, 0.9619], ["Ta", 0.9912, 0.8569, 0.9397], ["O", 0.8661, 0.3273, 0.8029], ["O", 0.761, 0.7857, 0.6919], ["O", 0.4646, 0.1436, 0.9145]]}, "structure_after_r2scan": {"lattice_angstrom": [[9.567, 5.524, 0.0], [-9.567, 5.524, 0.0], [0.0, 0.0, 46.525]], "sites_fractional": [["Ga", 0.9996, 0.5023, 0.6028], ["Ga", 0.167, 0.8355, 0.6029], ["Ga", 0.9969, 0.9982, 0.6041], ["Ga", 0.1646, 0.3343, 0.6026], ["Ga", 0.3332, 0.6751, 0.6019], ["Ga", 0.3341, 0.1696, 0.6073], ["Ga", 0.4987, 0.503, 0.6029], ["Ga", 0.6642, 0.8336, 0.605], ["Ga", 0.504, 0.0046, 0.6006], ["Ga", 0.6682, 0.3374, 0.6009], ["Ga", 0.8369, 0.6705, 0.6002], ["Ga", 0.8349, 0.1721, 0.603], ["N", 0.1635, 0.6687, 0.5888], ["N", 0.3344, 0.0045, 0.5905], ["N", 0.1667, 0.1666, 0.5911], ["N", 0.3312, 0.5043, 0.5899], ["N", 0.5038, 0.8372, 0.5882], ["N", 0.4973, 0.3347, 0.5902], ["N", 0.6674, 0.6699, 0.5895], ["N", 0.8312, 0.0015, 0.5908], ["N", 0.67, 0.1717, 0.5878], ["N", 0.8353, 0.5028, 0.5879], ["N", 0.0027, 0.8379, 0.5881], ["N", 0.0002, 0.3367, 0.5886], ["Ga", 0.1657, 0.6669, 0.5471], ["Ga", 0.3331, 0.0012, 0.548], ["Ga", 0.167, 0.1662, 0.5484], ["Ga", 0.3327, 0.5006, 0.5476], ["Ga", 0.5012, 0.8339, 0.5469], ["Ga", 0.4987, 0.3328, 0.5479], ["Ga", 0.6665, 0.6676, 0.5475], ["Ga", 0.8327, 0.9999, 0.5481], ["Ga", 0.6678, 0.1675, 0.5466], ["Ga", 0.8341, 0.5002, 0.5466], ["Ga", 0.0009, 0.8345, 0.5469], ["Ga", 0.9998, 0.3339, 0.5471], ["N", 0.0, 0.5, 0.5335], ["N", 0.1667, 0.8333, 0.5335], ["N", 0.0, 0.0, 0.5335], ["N", 0.1667, 0.3333, 0.5335], ["N", 0.3333, 0.6667, 0.5335], ["N", 0.3333, 0.1667, 0.5335], ["N", 0.5, 0.5, 0.5335], ["N", 0.6667, 0.8333, 0.5335], ["N", 0.5, 0.0, 0.5335], ["N", 0.6667, 0.3333, 0.5335], ["N", 0.8333, 0.6667, 0.5335], ["N", 0.8333, 0.1667, 0.5335], ["Ga", 0.0, 0.5, 0.4914], ["Ga", 0.1667, 0.8333, 0.4914], ["Ga", 0.0, 0.0, 0.4914], ["Ga", 0.1667, 0.3333, 0.4914], ["Ga", 0.3333, 0.6667, 0.4914], ["Ga", 0.3333, 0.1667, 0.4914], ["Ga", 0.5, 0.5, 0.4914], ["Ga", 0.6667, 0.8333, 0.4914], ["Ga", 0.5, 0.0, 0.4914], ["Ga", 0.6667, 0.3333, 0.4914], ["Ga", 0.8333, 0.6667, 0.4914], ["Ga", 0.8333, 0.1667, 0.4914], ["N", 0.1667, 0.6667, 0.4777], ["N", 0.3333, 1.0, 0.4777], ["N", 0.1667, 0.1667, 0.4777], ["N", 0.3333, 0.5, 0.4777], ["N", 0.5, 0.8333, 0.4777], ["N", 0.5, 0.3333, 0.4777], ["N", 0.6667, 0.6667, 0.4777], ["N", 0.8333, 1.0, 0.4777], ["N", 0.6667, 0.1667, 0.4777], ["N", 0.8333, 0.5, 0.4777], ["N", 0.0, 0.8333, 0.4777], ["N", 1.0, 0.3333, 0.4777], ["Ga", 0.1667, 0.6667, 0.4356], ["Ga", 0.3333, 1.0, 0.4356], ["Ga", 0.1667, 0.1667, 0.4356], ["Ga", 0.3333, 0.5, 0.4356], ["Ga", 0.5, 0.8333, 0.4356], ["Ga", 0.5, 0.3333, 0.4356], ["Ga", 0.6667, 0.6667, 0.4356], ["Ga", 0.8333, 1.0, 0.4356], ["Ga", 0.6667, 0.1667, 0.4356], ["Ga", 0.8333, 0.5, 0.4356], ["Ga", 0.0, 0.8333, 0.4356], ["Ga", 1.0, 0.3333, 0.4356], ["N", 0.0, 0.5, 0.4218], ["N", 0.1667, 0.8333, 0.4218], ["N", 0.0, 0.0, 0.4218], ["N", 0.1667, 0.3333, 0.4218], ["N", 0.3333, 0.6667, 0.4218], ["N", 0.3333, 0.1667, 0.4218], ["N", 0.5, 0.5, 0.4218], ["N", 0.6667, 0.8333, 0.4218], ["N", 0.5, 0.0, 0.4218], ["N", 0.6667, 0.3333, 0.4218], ["N", 0.8333, 0.6667, 0.4218], ["N", 0.8333, 0.1667, 0.4218], ["Ga", 0.0, 0.5, 0.3798], ["Ga", 0.1667, 0.8333, 0.3798], ["Ga", 0.0, 0.0, 0.3798], ["Ga", 0.1667, 0.3333, 0.3798], ["Ga", 0.3333, 0.6667, 0.3798], ["Ga", 0.3333, 0.1667, 0.3798], ["Ga", 0.5, 0.5, 0.3798], ["Ga", 0.6667, 0.8333, 0.3798], ["Ga", 0.5, 0.0, 0.3798], ["Ga", 0.6667, 0.3333, 0.3798], ["Ga", 0.8333, 0.6667, 0.3798], ["Ga", 0.8333, 0.1667, 0.3798], ["N", 0.1667, 0.6667, 0.366], ["N", 0.3333, 1.0, 0.366], ["N", 0.1667, 0.1667, 0.366], ["N", 0.3333, 0.5, 0.366], ["N", 0.5, 0.8333, 0.366], ["N", 0.5, 0.3333, 0.366], ["N", 0.6667, 0.6667, 0.366], ["N", 0.8333, 1.0, 0.366], ["N", 0.6667, 0.1667, 0.366], ["N", 0.8333, 0.5, 0.366], ["N", 0.0, 0.8333, 0.366], ["N", 1.0, 0.3333, 0.366], ["H", 0.3333, 1.0, 0.3441], ["H", 0.1667, 0.1667, 0.3441], ["H", 0.3333, 0.5, 0.3441], ["H", 0.5, 0.8333, 0.3441], ["H", 0.6667, 0.6667, 0.3441], ["H", 0.6667, 0.1667, 0.3441], ["H", 0.8333, 0.5, 0.3441], ["H", 0.0, 0.8333, 0.3441], ["H", 1.0, 0.3333, 0.3441], ["Ga", 0.0, 0.499, 0.0011], ["Ga", 0.1669, 0.8322, 0.0012], ["Ga", 0.0007, 0.999, 0.0013], ["Ga", 0.1673, 0.3329, 0.0014], ["Ga", 0.3333, 0.6608, 0.0002], ["Ga", 0.3359, 0.1617, 0.9989], ["Ga", 0.4967, 0.4917, 0.9993], ["Ga", 0.6657, 0.8302, 0.0003], ["Ga", 0.4956, 0.9907, 0.9998], ["Ga", 0.6649, 0.3312, 0.0002], ["Ga", 0.837, 0.6652, 0.9997], ["Ga", 0.8343, 0.1649, 1.0], ["N", 0.1682, 0.6654, 0.0135], ["N", 0.3344, 0.9972, 0.0144], ["N", 0.1699, 0.1657, 0.013], ["N", 0.3348, 0.4971, 0.0146], ["N", 0.4989, 0.8283, 0.0145], ["N", 0.4979, 0.3283, 0.0143], ["N", 0.6662, 0.6615, 0.0122], ["N", 0.8327, 0.9976, 0.0136], ["N", 0.664, 0.1613, 0.0123], ["N", 0.8326, 0.4975, 0.0137], ["N", 0.0005, 0.8324, 0.0149], ["N", 0.9998, 0.3318, 0.0148], ["Ga", 0.1673, 0.6668, 0.0557], ["Ga", 0.3338, 0.0002, 0.0559], ["Ga", 0.1679, 0.1668, 0.0555], ["Ga", 0.334, 0.4999, 0.056], ["Ga", 0.4997, 0.8328, 0.0559], ["Ga", 0.4993, 0.3326, 0.0557], ["Ga", 0.6664, 0.6656, 0.055], ["Ga", 0.8331, 0.9998, 0.0557], ["Ga", 0.666, 0.1658, 0.0551], ["Ga", 0.8331, 0.4998, 0.0557], ["Ga", 1.0, 0.8331, 0.0562], ["Ga", 0.0, 0.3332, 0.0561], ["N", 0.0, 0.5, 0.0696], ["N", 0.1667, 0.8333, 0.0696], ["N", 0.0, 0.0, 0.0696], ["N", 0.1667, 0.3333, 0.0696], ["N", 0.3333, 0.6667, 0.0696], ["N", 0.3333, 0.1667, 0.0696], ["N", 0.5, 0.5, 0.0696], ["N", 0.6667, 0.8333, 0.0696], ["N", 0.5, 0.0, 0.0696], ["N", 0.6667, 0.3333, 0.0696], ["N", 0.8333, 0.6667, 0.0696], ["N", 0.8333, 0.1667, 0.0696], ["Ga", 0.0, 0.5, 0.1116], ["Ga", 0.1667, 0.8333, 0.1116], ["Ga", 0.0, 0.0, 0.1116], ["Ga", 0.1667, 0.3333, 0.1116], ["Ga", 0.3333, 0.6667, 0.1116], ["Ga", 0.3333, 0.1667, 0.1116], ["Ga", 0.5, 0.5, 0.1116], ["Ga", 0.6667, 0.8333, 0.1116], ["Ga", 0.5, 0.0, 0.1116], ["Ga", 0.6667, 0.3333, 0.1116], ["Ga", 0.8333, 0.6667, 0.1116], ["Ga", 0.8333, 0.1667, 0.1116], ["N", 0.1667, 0.6667, 0.1254], ["N", 0.3333, 1.0, 0.1254], ["N", 0.1667, 0.1667, 0.1254], ["N", 0.3333, 0.5, 0.1254], ["N", 0.5, 0.8333, 0.1254], ["N", 0.5, 0.3333, 0.1254], ["N", 0.6667, 0.6667, 0.1254], ["N", 0.8333, 1.0, 0.1254], ["N", 0.6667, 0.1667, 0.1254], ["N", 0.8333, 0.5, 0.1254], ["N", 0.0, 0.8333, 0.1254], ["N", 1.0, 0.3333, 0.1254], ["Ga", 0.1667, 0.6667, 0.1675], ["Ga", 0.3333, 1.0, 0.1675], ["Ga", 0.1667, 0.1667, 0.1675], ["Ga", 0.3333, 0.5, 0.1675], ["Ga", 0.5, 0.8333, 0.1675], ["Ga", 0.5, 0.3333, 0.1675], ["Ga", 0.6667, 0.6667, 0.1675], ["Ga", 0.8333, 1.0, 0.1675], ["Ga", 0.6667, 0.1667, 0.1675], ["Ga", 0.8333, 0.5, 0.1675], ["Ga", 0.0, 0.8333, 0.1675], ["Ga", 1.0, 0.3333, 0.1675], ["N", 0.0, 0.5, 0.1812], ["N", 0.1667, 0.8333, 0.1812], ["N", 0.0, 0.0, 0.1812], ["N", 0.1667, 0.3333, 0.1812], ["N", 0.3333, 0.6667, 0.1812], ["N", 0.3333, 0.1667, 0.1812], ["N", 0.5, 0.5, 0.1812], ["N", 0.6667, 0.8333, 0.1812], ["N", 0.5, 0.0, 0.1812], ["N", 0.6667, 0.3333, 0.1812], ["N", 0.8333, 0.6667, 0.1812], ["N", 0.8333, 0.1667, 0.1812], ["Ga", 0.0, 0.5, 0.2233], ["Ga", 0.1667, 0.8333, 0.2233], ["Ga", 0.0, 0.0, 0.2233], ["Ga", 0.1667, 0.3333, 0.2233], ["Ga", 0.3333, 0.6667, 0.2233], ["Ga", 0.3333, 0.1667, 0.2233], ["Ga", 0.5, 0.5, 0.2233], ["Ga", 0.6667, 0.8333, 0.2233], ["Ga", 0.5, 0.0, 0.2233], ["Ga", 0.6667, 0.3333, 0.2233], ["Ga", 0.8333, 0.6667, 0.2233], ["Ga", 0.8333, 0.1667, 0.2233], ["N", 0.1667, 0.6667, 0.2371], ["N", 0.3333, 1.0, 0.2371], ["N", 0.1667, 0.1667, 0.2371], ["N", 0.3333, 0.5, 0.2371], ["N", 0.5, 0.8333, 0.2371], ["N", 0.5, 0.3333, 0.2371], ["N", 0.6667, 0.6667, 0.2371], ["N", 0.8333, 1.0, 0.2371], ["N", 0.6667, 0.1667, 0.2371], ["N", 0.8333, 0.5, 0.2371], ["N", 0.0, 0.8333, 0.2371], ["N", 1.0, 0.3333, 0.2371], ["H", 0.3333, 1.0, 0.259], ["H", 0.1667, 0.1667, 0.259], ["H", 0.3333, 0.5, 0.259], ["H", 0.5, 0.8333, 0.259], ["H", 0.6667, 0.6667, 0.259], ["H", 0.6667, 0.1667, 0.259], ["H", 0.8333, 0.5, 0.259], ["H", 0.0, 0.8333, 0.259], ["H", 1.0, 0.3333, 0.259], ["O", 0.1188, 0.3482, 0.7406], ["Ta", 0.0897, 0.1084, 0.8357], ["Ta", 0.852, 0.9253, 0.7739], ["O", 0.1637, 0.3517, 0.9618], ["O", 0.0485, 0.4431, 0.8522], ["O", 0.7597, 0.5523, 0.7378], ["Ta", 0.327, 0.9784, 0.9335], ["O", 0.535, 0.5838, 0.7139], ["O", 0.4925, 0.5227, 0.6417], ["O", 0.3149, 0.6267, 0.7461], ["O", 0.1683, 0.8537, 0.9617], ["O", 0.7255, 0.7846, 0.8038], ["O", 0.1608, 0.9321, 0.9135], ["Nb", 0.4604, 0.853, 0.6664], ["O", 0.8614, 0.8288, 0.9116], ["O", 0.6649, 0.7394, 0.8613], ["O", 0.9377, 0.4381, 0.7441], ["O", 0.8613, 0.1879, 0.961], ["Ta", 0.9427, 0.6067, 0.7531], ["O", 0.3775, 0.8553, 0.9105], ["O", 0.4508, 0.7483, 0.7984], ["Ta", 0.7227, 0.699, 0.7275], ["O", 0.1979, 0.2786, 0.8094], ["Nb", 0.5181, 0.3142, 0.9325], ["O", 0.642, 0.8315, 0.9612], ["O", 0.9072, 0.807, 0.752], ["O", 0.8323, 0.3619, 0.6846], ["O", 0.3877, 0.1198, 0.7261], ["O", 0.1397, 0.7342, 0.7536], ["Ta", 0.701, 0.3616, 0.8665], ["O", 0.1541, 0.0073, 0.6898], ["O", 0.6801, 0.8125, 0.7494], ["Ta", 0.4896, 0.8835, 0.8719], ["O", 0.0017, 0.0078, 0.8003], ["O", 0.3478, 0.6419, 0.9608], ["O", 0.4118, 0.718, 0.8543], ["O", 0.5333, 0.1977, 0.684], ["O", 0.9068, 0.3455, 0.9067], ["O", 0.1582, 0.6106, 0.8018], ["Nb", 0.5084, 0.0479, 0.7228], ["O", 0.9975, 0.4991, 0.6434], ["O", 0.1453, 0.846, 0.6424], ["Nb", 0.0238, 0.8567, 0.6669], ["O", 0.5411, 0.2831, 0.8469], ["O", 0.8417, 0.2006, 0.6427], ["O", 0.3711, 0.9063, 0.6923], ["O", 0.4545, 0.9365, 0.9606], ["O", 0.9078, 0.5843, 0.7913], ["O", 0.1319, 0.3278, 0.6415], ["Ta", 0.3223, 0.4555, 0.9324], ["O", 0.4165, 0.2206, 0.7932], ["O", 0.1761, 0.4775, 0.6915], ["Ta", 0.7559, 0.1312, 0.8206], ["Ta", 0.373, 0.3609, 0.7943], ["O", 0.8445, 0.5101, 0.8457], ["O", 0.9505, 0.9476, 0.8574], ["O", 0.755, 0.0213, 0.792], ["O", 0.7041, 0.171, 0.735], ["O", 0.4436, 0.9139, 0.7502], ["O", 0.0038, 0.4947, 0.9614], ["O", 0.4474, 0.6938, 0.6844], ["O", 0.5909, 0.1293, 0.8105], ["O", 0.3704, 0.3385, 0.9135], ["Ta", 0.8236, 0.5219, 0.6673], ["O", 0.6288, 0.8094, 0.6448], ["O", 0.4895, 0.5194, 0.8175], ["O", 0.8788, 0.0941, 0.8928], ["Ta", 0.3372, 0.1743, 0.688], ["Ta", 0.6822, 0.1868, 0.6656], ["O", 0.3369, 0.75, 0.6376], ["O", 0.3161, 0.3204, 0.7001], ["Nb", 0.5637, 0.7122, 0.8247], ["Ta", 0.0285, 0.3671, 0.6666], ["O", 0.4413, 0.6276, 0.9147], ["O", 0.3359, 0.1784, 0.647], ["Ta", 0.7999, 0.9006, 0.8821], ["O", 0.4607, 0.4456, 0.9604], ["O", 0.6642, 0.5156, 0.6792], ["Ta", 0.2887, 0.4691, 0.7249], ["O", 0.6315, 0.0227, 0.6891], ["O", 0.5464, 0.0316, 0.6395], ["O", 0.374, 0.4167, 0.7572], ["O", 0.9094, 0.0903, 0.7499], ["O", 0.6548, 0.408, 0.9038], ["O", 0.2402, 0.0768, 0.8374], ["O", 0.936, 0.1702, 0.8382], ["Ta", 0.495, 0.7978, 0.9373], ["O", 0.7617, 0.2328, 0.861], ["O", 0.4202, 0.9907, 0.8563], ["Ta", 0.4018, 0.0753, 0.8205], ["Ta", 0.9946, 0.2786, 0.8754], ["O", 0.3575, 0.1404, 0.9596], ["Ta", 0.586, 0.6491, 0.6709], ["Ta", 0.9811, 0.497, 0.8196], ["O", 0.6447, 0.3391, 0.9614], ["Ta", 0.9909, 0.3463, 0.9412], ["O", 0.9431, 0.2228, 0.6969], ["O", 0.3181, 0.9137, 0.799], ["O", 0.6573, 0.9609, 0.8479], ["O", 0.6198, 0.8898, 0.9038], ["O", 0.8579, 0.6651, 0.6393], ["O", 0.88, 0.6931, 0.9611], ["Nb", 0.3021, 0.7502, 0.775], ["O", 0.1461, 0.3908, 0.9111], ["O", 0.967, 0.9525, 0.6427], ["O", 0.1397, 0.2374, 0.8683], ["O", 0.9584, 0.6765, 0.6898], ["Ta", 0.9071, 0.2464, 0.7348], ["O", 0.6965, 0.3462, 0.6399], ["O", 0.0073, 0.994, 0.9614], ["Ta", 0.9972, 0.8521, 0.9399], ["O", 0.8826, 0.3224, 0.803], ["O", 0.7751, 0.7812, 0.6902], ["O", 0.4692, 0.1389, 0.9141]]}, "definitions": "The barrier for holes is the channel's valence edge less the insulator's, and that for electrons is the insulator's conduction edge less the channel's. By our own rule, the glass's valence edge passes over one filled level for every 20 anions, which in oxides usually puts it 0.2 to 0.7 eV under the highest, and with nitrogen can put it further. Its conduction edge passes over up to as many empty levels that are spread over fewer than ten atoms.", "run_times": ["r²SCAN and HSE06 on the channel's crystal (4 atoms): 11 s on 16 vCPUs (Intel Xeon).", "melt, quench and vibrations of the glass with PET-MAD, 6 runs (105 atoms): 1,730 to 3,274 s each on 4 vCPUs (AMD EPYC).", "r²SCAN relaxation of the glass in the DFT code, 6 runs (105 atoms): 394 to 1,027 s each on 16 vCPUs (Intel Xeon).", "levels of the glass in the DFT code, once with HSE06 and twice with dielectric-dependent PBE0, 6 runs (105 atoms): 296 to 383 s each on 16 vCPUs (AMD EPYC).", "melt and quench of the insulator on the channel with PET-MAD, 10 runs (282 atoms): 1,090 to 1,834 s each on 16 vCPUs (AMD EPYC, Intel Xeon).", "r²SCAN relaxation of the stack in the DFT code, 10 runs (372 atoms): 410 to 1,244 s each on 16 vCPUs (AMD EPYC, Intel Xeon)."]}